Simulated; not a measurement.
{"formula": "BaRhInSn", "space_group": "R3m", "property": "band gap", "method": {"name": "HSE06, without phonons or spin–orbit coupling", "program": "dft", "known_error": "In our tests HSE06 closed several narrow gaps, of up to 0.3 eV, and an optical one of 0.75 eV. A zero can also be false where the real crystal has a lower symmetry."}, "structure": {"cell": {"a": 4.621, "c": 18.451}, "sites": [["Ba", "3a", 0, 0, 0], ["Rh", "3a", 0, 0, 0.1777], ["In", "3a", 0, 0, 0.7965], ["Sn", "3a", 0, 0, 0.5419]], "relaxed_in": "r²SCAN", "starting_structure": "a calculated one from the Alexandria database"}, "values": {"band_gap_eV": 0.0, "band_gap_with_spin_orbit_eV": null}, "ground_state": {"method": "r²SCAN", "program": "dft", "energy_above_hull_meV_per_atom": 125, "band_gap_eV": 0.0, "band_gap_with_spin_orbit_eV": 0.0, "magnetic_order": "none"}, "notes_on_the_results": {"notes": ["HSE06 with spin–orbit coupling wasn't run, since so plain a metal would have no gap with it either."]}, "run_times": {"this_property": ["HSE06 single point with band energies (4 atoms, 196 k-points, bands at 6 k-points): 19 s on 16 vCPUs (AMD EPYC)."]}}